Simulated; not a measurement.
{"formula": "CaIn2Se4", "space_group": "Cccm", "property": "refractive index and optical absorption", "method": {"name": "r²SCAN+rVV10 by independent particles, moved to HSE06's gap, without excitons, local fields, phonons or spin–orbit coupling", "program": "dft", "known_error": "In our tests on 54 crystals with direct gaps over 1.2 eV, it missed the refractive index measured below the gap by 3% on average, while Abbe numbers were about a quarter too high, and absorption near the edge was often only half the measured."}, "notes": ["The onsets share the error of HSE06's gap. In our tests on 150 semiconductors to which it gave 1 to 4 eV, HSE06 missed the measured gap by 0.3 eV on average, and was up to about 1 eV too narrow in ionic ones.", "Coordinates of k are in the reciprocal axes of the conventional cell.", "The remaining notes are on the crystal's structure and ground state.", "The gap in r²SCAN+rVV10 is typically 20 to 30% too narrow, by our tests."], "values": {"refractive_index_at_long_wavelengths": 2.61, "electronic_permittivity": 6.84, "refractive_index_at_589_nm": 2.86, "refractive_index_at_589_nm_by_polarisation": {"along a": 3.07, "along b": 2.76, "along c": 2.73}, "birefringence_at_long_wavelengths": 0.265, "birefringence_at_589_nm": 0.341, "abbe_number": null, "onset_of_direct_absorption_at_1_per_μm_eV": 2.7, "onset_above_band_gap_eV": 0.23, "onset_of_direct_absorption_at_10_per_μm_eV": 3.12, "direct_absorption_at_589_nm_per_μm": 0, "efficiency_of_an_ideal_solar_cell_0.5_μm_thick_by_direct_absorption_percent": 8.1}, "structure": {"cell": {"a": 6.756, "b": 10.603, "c": 10.683}, "sites": [["Ca", "4a", 0, 0, 0.25], ["In", "8l", 0.0039, 0.2774, 0], ["Se", "8k", 0.25, 0.25, 0.1859], ["Se", "8l", 0.2147, 0.9333, 0]], "relaxed_in": "r²SCAN+rVV10", "starting_structure": "a calculated one, made by putting other elements into a structure from the Materials Project or the Crystallography Open Database and relaxing it with the learned potential PET-OMat"}, "ground_state": {"method": "r²SCAN+rVV10", "program": "dft", "energy_above_hull_meV_per_atom": 24, "magnetic_order": "none"}, "notes_on_the_results": {"notes": ["Every transition is moved up by 0.42 eV, which makes the least direct gap 2.64 eV, as in HSE06. The band gap in HSE06 is 2.47 eV, and without phonons nothing is absorbed between the two.", "The transition across r²SCAN+rVV10's least direct gap, at a point near k = (0, 0, 0.11), is allowed: its Kane energy 2|p|²/m is 2.02 eV, as a mean over polarisations (0.00 along a, 6.1 along b and 0.00 along c).", "Some polarisation reaches 1 per μm at 2.64 eV, and at 2.86 eV all of them do, a spread of 0.22 eV. By axis, it is first reached at 2.86 eV along a, 2.64 eV along b and 2.73 eV along c.", "Up to 10 eV, the mean ε₂, smoothed, has peaks of 11 at 4.1 eV and 11 at 5.7 eV.", "The mean index rises by 0.2598 from 656 to 486 nm, for an Abbe number of 7.2, which doesn't count, since the crystal absorbs at or near those wavelengths.", "Sunlight (AM1.5G) offers 6.6 mA/cm² above the band gap of 2.47 eV, of which a film 500 nm thick on a mirror, with no reflection at its front, absorbs 4.1 by direct transitions. With only the radiative loss of a perfect absorber with that gap, a film's efficiency would be 8.1%."]}, "run_times": {"this_property": ["HSE06 single point with band energies (14 atoms, 32 k-points, bands at 5 k-points): 64 s on 16 vCPUs (AMD EPYC).", "r²SCAN+rVV10 single point with independent-particle optics, 2 runs (14 atoms, 48 k-points): 41 s (1 k-point for the optics, 36 empty bands) and 12 min (79 empty bands) on 4 vCPUs (AMD EPYC).", "Together these used 68 vCPU-minutes."]}}